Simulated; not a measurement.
{"formula": "Rh2GaAl8", "space_group": "C2/m", "property": "plasma frequency and Fermi velocity", "method": {"name": "r²SCAN", "program": "The DFT code and BoltzTraP2 26.3.1", "known_error": "In our tests on 28 metals, its plasma frequencies missed the measured ones by 13% in the median and were mostly too high, most of all in the magnets Fe and FeSn, at 1.7 and 2.6 times the measured."}, "notes": ["BoltzTraP2 interpolated the bands from 2556 irreducible k-points. The sums over the Fermi surface are at 300 K, without spin–orbit coupling. The plasma frequency is Drude's, unscreened. All electrons are taken to have one mean free path λ, which isn't calculated. Correlations that make electrons heavier are left out."], "values": {"plasma_frequency_eV": 4.49, "rms_fermi_velocity_1e5_m_per_s": 7.12, "resistivity_times_mean_free_path_1e-16_ohm_m2": 18.8, "lowest_plasma_frequency_eV": 3.92, "highest_plasma_frequency_eV": 5.01, "resistivity_times_mean_free_path_along_best_axis_1e-16_ohm_m2": 14.3, "resistivity_times_mean_free_path_along_worst_axis_1e-16_ohm_m2": 25.5}, "structure": {"cell": {"a": 6.962, "b": 13.875, "c": 4.752, "beta": 132.38}, "sites": [["Rh", "4g", 0, 0.341, 0], ["Ga", "2a", 0, 0, 0], ["Al", "4h", 0, 0.1033, 0.5], ["Al", "4i", 0.4477, 0, 0.6988], ["Al", "8j", 0.2461, 0.3168, 0.7505]], "relaxed_in": "r²SCAN", "starting_structure": "a calculated one from the Alexandria database"}, "ground_state": {"method": "r²SCAN", "program": "dft", "energy_above_hull_meV_per_atom": 50, "magnetic_order": "none"}, "notes_on_the_results": {"notes": ["The plasma frequency is 5.01 eV along b, 4.48 at 18° from the normal to the bc plane and 3.92 at 18° from c, with a root mean square of 4.49. On their own k-mesh, these sums have 0.24 states per eV and atom at the Fermi level.", "The resistivity times λ is 14.3 × 10⁻¹⁶ Ω m² along b, 19.9 at 17° from the normal to the bc plane and 25.5 at 17° from c, with a harmonic mean of 18.8."]}, "run_times": {"this_property": ["r²SCAN single point with band energies, 8 runs (11 atoms, 256 k-points): from 8 s (bands at 154 k-points) to 21 s (bands at 1,278 k-points) on 16 vCPUs (AMD EPYC), summing to 1.9 min.", "BoltzTraP2, band interpolation and Boltzmann transport, 4 runs (11 atoms, 5 bands): from 8 s (154 irreducible k-points) to 37 s (2,556 irreducible k-points) on 4 vCPUs (AMD EPYC), summing to 66 s.", "Together these used 36 vCPU-minutes."]}}